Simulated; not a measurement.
{"formula": "LaOI", "space_group": "P4/nmm", "property": "refractive index and optical absorption", "method": {"name": "r²SCAN+rVV10 by independent particles, moved to HSE06's gap, without excitons, local fields, phonons or spin–orbit coupling", "program": "dft", "known_error": "In our tests on 54 crystals with direct gaps over 1.2 eV, it missed the refractive index measured below the gap by 3% on average, while Abbe numbers were about a quarter too high, and absorption near the edge was often only half the measured."}, "notes": ["Local fields would lower the index and the absorption most for light polarised perpendicular to its layers. In our tests on four layered semiconductors, that index less the one within the layers was 0.2 to 0.6 too high, so a large birefringence may be half the real one, and a small one many times too small or of the wrong sign. If p, d or f levels of I form a band edge, spin–orbit coupling mixes them, which can brighten a weak or forbidden transition, though not one that parity forbids, and can shrink the spread between polarisations. r²SCAN+rVV10 misplaces the f levels of La, so the transitions from or to them are unreliable.", "The remaining notes are on the crystal's structure and ground state.", "The gap in r²SCAN+rVV10 is typically 20 to 30% too narrow, by our tests.", "With spin–orbit coupling a gap in r²SCAN+rVV10 is usually too narrow, so it needn't be nearer the real one than the gap without."], "caution": "Some of these results are doubtful; see the notes after them.", "values": {"refractive_index_at_long_wavelengths": 2.1, "electronic_permittivity": 4.42, "refractive_index_at_589_nm": 2.16, "refractive_index_at_589_nm_by_polarisation": {"across c": 2.19, "along c": 2.1}, "birefringence_at_long_wavelengths": 0.078, "birefringence_at_589_nm": 0.085, "abbe_number": 27, "onset_of_direct_absorption_at_1_per_μm_eV": 4.83, "onset_above_band_gap_eV": 0.24, "onset_of_direct_absorption_at_10_per_μm_eV": 5.33, "direct_absorption_at_589_nm_per_μm": 0, "efficiency_of_an_ideal_solar_cell_0.5_μm_thick_by_direct_absorption_percent": 0.0}, "structure": {"origin_choice": 2, "cell": {"a": 4.153, "c": 9.135}, "sites": [["La", "2c", 0.25, 0.25, 0.1297], ["O", "2a", 0.75, 0.25, 0], ["I", "2c", 0.25, 0.25, 0.666]], "relaxed_in": "r²SCAN+rVV10", "starting_structure": "a measured one from the Crystallography Open Database"}, "measured": ["The measured optical gap is 4.82 eV, at an unstated temperature, by diffuse reflectance, on a powder, taken here to be of the form with space group P4/nmm (Park and co-authors).", "A measured optical gap includes the effect of vibrations, which usually narrow it, by as much as 1 eV in the widest gaps. The exciton's binding lowers it too, and only some calculations include that. It can lie above a calculated one where the gap is indirect or forbidden, or where it is read from a Tauc plot, which depends on the kind of transition that is assumed."], "ground_state": {"method": "r²SCAN+rVV10", "program": "dft", "energy_above_hull_meV_per_atom": 0, "magnetic_order": "none"}, "notes_on_the_results": {"notes": ["Every transition is moved up by 0.86 eV, which makes the least direct gap 4.59 eV, as in HSE06. That is also its band gap.", "The transition across r²SCAN+rVV10's least direct gap, at Γ, is forbidden or nearly so: its Kane energy 2|p|²/m is under 0.01 eV. The first transition at that point whose mean Kane energy is 1 eV or more lies 0.56 eV higher.", "Some polarisation reaches 1 per μm at 4.80 eV, and at 5.38 eV all of them do, a spread of 0.57 eV. By axis, it is first reached at 4.80 eV across c and 5.38 eV along c.", "Up to 12 eV, the mean ε₂, smoothed, has peaks of 7.3 at 5.9 eV, 8.4 at 7.9 eV, 7.3 at 8.6 eV and 5.6 at 10.0 eV.", "Spin–orbit coupling, which is left out, narrows the least direct gap by 0.35 eV, and may move the onsets by as much.", "The onsets share the error of HSE06's gap. In our tests on crystals other than halides to which it gave 4 to 6 eV, HSE06 missed 14 measured band gaps by 0.4 eV on average, nearly always too narrow, and 28 edges of absorption by as much, either way."]}, "run_times": {"this_property": ["HSE06 single point with band energies (6 atoms, 36 k-points, bands at 3 k-points): 13 s on 16 vCPUs (AMD EPYC).", "r²SCAN+rVV10 single point with independent-particle optics, 2 runs (6 atoms, 100 k-points): 12 s (1 k-point for the optics, 39 empty bands) and 96 s (53 empty bands) on 4 vCPUs (AMD EPYC).", "Together these used 11 vCPU-minutes."]}}